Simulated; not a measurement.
{"formula": "Li2CaLuF8", "space_group": "I-4", "property": "band gap", "method": {"name": "HSE06, without phonons or spin–orbit coupling", "program": "dft", "known_error": "In our tests HSE06 and r²SCAN disagreed on which magnets are half-metals, as on Co₂MnSi and Co₂FeSi, and we have no test of one spin's gap against measurement."}, "notes": ["HSE06 exaggerates a metal's splitting of the spins, and can make a half-metal of one that really has no such gap, or no moments.", "The calculation keeps the crystal's symmetry, so it could miss a gap that needs orbitals or charges to order, or atoms to pair.", "The remaining notes are on the crystal's structure and ground state.", "Without a U, r²SCAN can turn an insulating oxide or halide with moments into a metal.", "r²SCAN can give a metal moments that are too large, or that the real one lacks, and can choose the wrong order."], "structure": {"cell": {"a": 5.129, "c": 10.734}, "sites": [["Li", "2a", 0, 0, 0], ["Li", "2c", 0, 0.5, 0.25], ["Ca", "2b", 0, 0, 0.5], ["Lu", "2d", 0, 0.5, 0.75], ["F", "8g", 0.1498, 0.2781, 0.913], ["F", "8g", 0.1711, 0.7799, 0.3263]], "relaxed_in": "r²SCAN", "starting_structure": "a calculated one from the Alexandria database"}, "values": {"band_gap_eV": 0.0, "gap_of_one_spin_eV": 10.61, "sizes_of_the_largest_moments_within_atomic_spheres_μB": {"F": 0.13}}, "ground_state": {"method": "r²SCAN", "program": "dft", "energy_above_hull_meV_per_atom": 67, "band_gap_eV": 0.0, "magnetic_order": "ferromagnetic", "kind_of_order_is_decided_in_this_method": false}, "notes_on_the_results": {"notes": ["It is a half-metal in HSE06: the majority spin has a gap of 10.61 eV, with the Fermi level about 0.8 eV above the gap's lower edge.", "In r²SCAN it is a half-metal too.", "The remaining notes are on the crystal's structure and ground state.", "The ground state's Fermi level lies about 0.1 eV below a gap of about 8.7 eV, with 1 hole between them for every 12 atoms."]}, "run_times": {"this_property": ["HSE06 single point with band energies (12 atoms, 128 k-points, bands at 3 k-points, spin-polarised): 73 s on 16 vCPUs (Intel Xeon)."]}}